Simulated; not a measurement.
{"formula": "C19H14O3", "space_group": "P-1", "property": "orbital make-up of the electronic states", "method": {"name": "r²SCAN+rVV10, with Löwdin's projections of the states", "program": "our DFT code", "known_error": "In our tests on 61 crystals, our DFT code and VASP agreed within 0.05 eV on a centre and 1 point on a share nine times in ten, but another choice of orbitals often changes a share by 10 to 60% of itself, and typically moves a centre by 0.1 eV, or by 0.3 for an early metal's d and 0.7 for a metal's p."}, "notes": ["Our DFT code projects the states on free atoms' orbitals, made orthogonal by Löwdin's method, and our own script averages over energy, so counts and shares are approximate.", "A shell's centre is the mean energy of the middle 80% of its filled states, over all its element's atoms, and its marks are the means around their 10% and 90% points. Its count includes its share of the bonds, so a formally empty shell has one too.", "What a shell has below the lowest energy that is counted, as in the 2s bands of N, O and F, is left out, so its count can be short.", "Energies are from the valence-band top, and states are counted down to −12 eV. A shell may have gaps between its marks, so its centre is a mean and needn't be a level. Weight in a distant band can pull a mark far out, and the centre too.", "The shares of the highest filled and the lowest empty state are means over any states that are degenerate with them. Those within 0.3 eV can differ, since a flatter band nearby can outweigh that state.", "The rest of the states lies in shells that aren't named, such as most elements' outer s, or in no orbital, as between the atoms.", "The remaining notes are on the crystal's structure and ground state.", "In a crystal of molecules, the gap in r²SCAN+rVV10 was typically 35 to 45% narrower than by G₀W₀ in our tests."], "structure": {"cell": {"a": 8.217, "b": 8.481, "c": 10.768, "alpha": 87.28, "beta": 69.37, "gamma": 77.83}, "sites": [["C", "2i", 0.011, 0.2471, 0.4913], ["C", "2i", 0.0105, 0.1074, 0.6968], ["C", "2i", 0.0935, 0.127, 0.5573], ["C", "2i", 0.0965, 0.9848, 0.7593], ["C", "2i", 0.1509, 0.6554, 0.4413], ["C", "2i", 0.1578, 0.7903, 0.2357], ["C", "2i", 0.1902, 0.2693, 0.0802], ["C", "2i", 0.2363, 0.678, 0.3051], ["C", "2i", 0.2412, 0.5263, 0.5062], ["C", "2i", 0.2456, 0.4157, 0.7099], ["C", "2i", 0.2451, 0.7866, 0.0884], ["C", "2i", 0.2548, 0.8854, 0.687], ["C", "2i", 0.2576, 0.0246, 0.4868], ["C", "2i", 0.2818, 0.3349, 0.1446], ["C", "2i", 0.2825, 0.1835, 0.9604], ["C", "2i", 0.3361, 0.9047, 0.5499], ["C", "2i", 0.4417, 0.7668, 0.0325], ["C", "2i", 0.4651, 0.3151, 0.0897], ["C", "2i", 0.4655, 0.1677, 0.9032], ["H", "2i", 0.0376, 0.9684, 0.8646], ["H", "2i", 0.076, 0.2596, 0.3859], ["H", "2i", 0.0468, 0.2849, 0.1231], ["H", "2i", 0.161, 0.4353, 0.8137], ["H", "2i", 0.2092, 0.4033, 0.2369], ["H", "2i", 0.2567, 0.2929, 0.6773], ["H", "2i", 0.211, 0.1307, 0.9115], ["H", "2i", 0.3175, 0.7909, 0.7366], ["H", "2i", 0.3189, 0.0437, 0.3816], ["H", "2i", 0.3642, 0.601, 0.2543], ["H", "2i", 0.3775, 0.4377, 0.6938], ["H", "2i", 0.4604, 0.824, 0.4963], ["H", "2i", 0.4623, 0.8984, 0.1905], ["H", "2i", 0.4617, 0.6347, 0.8612], ["O", "2i", 0.1582, 0.7925, 0.0157], ["O", "2i", 0.1596, 0.5306, 0.6382], ["O", "2i", 0.3741, 0.4274, 0.4468]], "relaxed_in": "r²SCAN+rVV10", "starting_structure": "a measured one from the Crystallography Open Database"}, "values": {"filled_shells": {"C 2p": {"electrons_per_atom": 2.8, "centre_eV": -4.84, "lower_mark_eV": -9.5, "upper_mark_eV": -1.1}, "H 1s": {"electrons_per_atom": 0.7, "centre_eV": -5.62, "lower_mark_eV": -9.8, "upper_mark_eV": -2.9}, "O 2p": {"electrons_per_atom": 4.4, "centre_eV": -3.78, "lower_mark_eV": -7.4, "upper_mark_eV": -0.8}}, "shares_within_0.3_eV_of_the_valence_band_top_percent": {"C 2p": 94, "O 2p": 5, "the rest": 1}, "shares_within_0.3_eV_of_the_conduction_band_bottom_percent": {"C 2p": 80, "O 2p": 16, "the rest": 3}, "shares_of_the_highest_filled_state_percent": {"C 2p": 95, "O 2p": 4, "the rest": 1}, "shares_of_the_lowest_empty_state_percent": {"C 2p": 81, "O 2p": 15, "the rest": 4}}, "ground_state": {"method": "r²SCAN+rVV10", "program": "our DFT code", "energy_above_hull_meV_per_atom": 196, "magnetic_order": "none"}, "notes_on_the_results": {"notes": ["The remaining notes are on the crystal's structure and ground state.", "Its volume ends 6% smaller than in the measured structure from which it began. The calculation leaves out thermal and zero-point expansion."]}, "run_times": {"this_property": ["Our DFT code, r²SCAN+rVV10 single point with density of states (72 atoms, 36 k-points, 336-point k-mesh for the density of states): 6.4 min on 16 vCPUs (Intel Xeon)."]}}